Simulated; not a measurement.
{"material": "amorphous Ni₅₀Ta₃₀B₂₀", "nominal_atomic_percent": {"B": 20.0, "Ni": 50.0, "Ta": 30.0}, "how_its_cells_were_made": "The learned potential PET-MAD-S 1.6 cooled 6 melts of about 100 atoms (starting temperature 4100 to 4400 K) at 110 to 120 K/ps, with its pressure corrected to DFT's, to 45% of their starting temperature, and then to 300 K in a few ps. VASP, in r²SCAN at one k-point, without spin, then relaxed each glass's atoms and volume at 0 K. So fast a quench leaves more disorder than a real glass has, and the composition may really crystallise or unmix.", "cells": 6, "density": {"method": "The volume that VASP's r²SCAN gave after the learned potential's quench.", "known_error": "Against 31 measured amorphous metals it was 3% high on average, and its root-mean-square error in a change was 9%.", "g_per_cm3": 12.1}, "resistivity": {"method": "Calculated by the Kubo–Greenwood formula, in r²SCAN without spin, by our plane-wave PAW DFT code, at 500 eV on a shifted 3×3×3 mesh. The formula's delta function is broadened to a half-width of 0.1 eV at 1/e of its height. The cells' conductivities are averaged over the axes and then over the cells. The structure is VASP's relaxed one, with no thermal motion, so the temperature enters only by the Fermi function. Spin–orbit coupling, localisation beyond the cell, and a real sample's impurities, voids and surfaces are left out.", "known_error": "It narrowly missed our bar on 93 measured amorphous metals with under 40% of Mn, Fe and Co. It was about 10% low on average, and the root-mean-square error of the logarithm was 26% (32% among films), against 53% for one constant. By a split made afterwards, the 71 that are based on transition metals give 21% against 28%, with 83% of clearly different pairs in the right order, where our bar is 85%. All ten that measure over 300 µΩ cm came out at 0.4 to 0.7 of that. Only one of the 93 held nitrogen, and none was a boride or phosphide of an early transition metal.", "numerical_tests": "In tests on other cells, a 4×4×4 mesh moved seven resistivities by −2 to +7%. In PBEsol, 200 atoms moved three glasses' by about 1%, and raised a better conductor's by 19%. Our own sum on VASP's matrix elements agreed within 3% in three cells, in r²SCAN and PBEsol.", "cautions": ["Some of these results are doubtful; see the notes after them."], "at_300_k_microohm_cm": 184.0, "its_standard_error_over_the_cells": 5.0, "by_cell_microohm_cm": {"1": 206.0, "2": 190.0, "3": 171.0, "4": 181.0, "5": 180.0, "6": 182.0}, "at_other_broadenings_microohm_cm": {"0.05 eV": 198.0, "0.2 eV": 177.0, "0.4 eV": 172.0}, "notes_on_the_results": {"cautions": ["In cells 1, 2 and 5, the program found no broadening at which the conductivity is level at 300 K.", "Among the checked alloys that were calculated at 100 to 200 µΩ cm, one constant did as well as this method (22%), so a small difference from another such alloy may not be real."]}}, "thermal_conductivity": {"method": "The electrons' part is from the same Kubo–Greenwood sums, in r²SCAN without spin, by our plane-wave PAW DFT code. The vibrations' part is by the harmonic theory of Allen and Feldman, in r²SCAN without spin, by our plane-wave PAW DFT code. That relaxed the atoms of cells 1 and 2 again, and found the force constants by perturbation theory, at 500 eV and Γ with the levels smeared by 0.2 eV. They were interpolated to 4×4×4 wavevectors, and the theory's delta function was given a standard deviation of 0.64 to 0.65 meV. The structure is frozen at every temperature. Anharmonicity and the long free paths of sound waves are left out.", "known_error": "It failed our check on 17 totals from laboratories, with a root-mean-square error of the logarithm of 44%, against 42% for a guess from one resistivity for all. Without one paper's three Fe–Sn films, whose values are indirect, those are 27 and 39%. By a split made afterwards, the seven non-magnetic ones, all bulk glasses of Zr or Pd, give 9 and 15%, but are too few to judge by. The electrons' part has the resistivity's error. In five non-magnetic glasses the vibrations' part was 0.4 to 0.8 of what the measured total leaves after the Wiedemann–Franz law. Only room temperature was compared.", "total_at_300_k_w_per_m_k": 4.52, "electrons_part_at_300_k_w_per_m_k": 4.0, "their_lorenz_number_v2_per_k2": 2.46e-08, "vibrations_part_at_300_k_w_per_m_k": 0.52, "total_by_temperature_w_per_m_k": {"100 K": 1.73, "150 K": 2.45, "200 K": 3.14, "250 K": 3.83, "300 K": 4.52, "400 K": 5.9, "500 K": 7.31, "600 K": 8.72}}, "thermopower": {"method": "The same Kubo–Greenwood sums, in r²SCAN without spin, by our plane-wave PAW DFT code.", "known_error": "It isn't converged in the mesh or the broadening, and halving or doubling that flipped its sign in about a third of 270 alloys. In three papers' nine glasses, eight of them based on Ca or Ga, its sign was right, and its root-mean-square error was 4 µV/K, against 6 for guessing zero. It didn't follow their changes with composition.", "at_300_k_microvolt_per_k": 2.0, "its_standard_error_over_the_cells": 2.0, "at_other_broadenings_microvolt_per_k": {"0.05 eV": 5.0, "0.2 eV": 1.2}}, "density_of_states": {"method": "Our sums over the same levels, in r²SCAN without spin, by our plane-wave PAW DFT code, each broadened by exp(−x²/s²) with s = 0.15 eV, and counting both spins.", "known_error": "It wasn't checked against measurements. A measured Sommerfeld coefficient is larger than the bare one, by the electrons' coupling to vibrations and spins.", "at_the_fermi_level_per_ev_and_atom": 0.61, "bare_sommerfeld_coefficient_mj_per_k2_and_mole_of_atoms": 1.4, "by_depth_below_the_fermi_level_per_ev_and_atom": {"0.5 eV": 0.78, "1 eV": 1.08, "1.5 eV": 1.46, "2 eV": 1.53, "2.5 eV": 1.57, "3 eV": 1.64, "3.5 eV": 1.41, "4 eV": 1.08, "4.5 eV": 0.74, "5 eV": 0.52, "5.5 eV": 0.41, "6 eV": 0.34, "6.5 eV": 0.27, "7 eV": 0.19, "7.5 eV": 0.08, "8 eV": 0.11}}, "thermodynamics": {"method": "Our harmonic sums over the modes of cells 1 and 2, in r²SCAN without spin, by our plane-wave PAW DFT code, at constant volume and with no part for electrons or spins.", "known_error": "They weren't checked against measurements. They leave out anharmonicity, expansion, the glass transition and the configurational entropy.", "heat_capacity_j_per_g_k": {"100 K": 0.146, "150 K": 0.194, "200 K": 0.223, "250 K": 0.241, "300 K": 0.253, "400 K": 0.267, "500 K": 0.275, "600 K": 0.279}, "vibrational_entropy_at_300_k_j_per_k_and_mole_of_atoms": 28.2, "zero_point_energy_mev_per_atom": 45.4}, "run_times": ["r²SCAN ground state and Kubo–Greenwood sums in our DFT code, 6 runs (100 atoms): 199 to 239 s each on 16 vCPUs (AMD EPYC).", "r²SCAN relaxation, perturbation theory and Allen–Feldman sums in our DFT code, 2 runs (100 atoms): 575 to 597 s each on 16 vCPUs (AMD EPYC)."]}